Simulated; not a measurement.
{"formula": "Li2MgI2Br2", "space_group": "Cmmm", "property": "band gap", "method": {"name": "HSE06, without phonons or spin–orbit coupling, but for the values that name the coupling", "program": "dft"}, "notes": ["The change that spin–orbit coupling makes to the gap is from HSE06 made self-consistent with it.", "Coordinates of k are in the reciprocal axes of the conventional cell."], "structure": {"cell": {"a": 7.982, "b": 11.608, "c": 4.016}, "sites": [["Li", "4e", 0.25, 0.25, 0], ["Mg", "2c", 0.5, 0, 0.5], ["I", "4g", 0.242, 0, 0], ["Br", "4j", 0, 0.2675, 0.5]], "relaxed_in": "r²SCAN+rVV10", "starting_structure": "a calculated one, made by putting other elements into a structure from the Materials Project or the Crystallography Open Database and relaxing it with the learned potential PET-OMat"}, "values": {"band_gap_eV": 4.6, "gap_type": "direct", "valence_top_at": "zone-boundary point k = (0, 1, 0.5)", "conduction_bottom_at": "zone-boundary point k = (0, 1, 0.5)", "least_direct_gap_eV": 4.6, "band_gap_with_spin_orbit_eV": 4.33, "gap_type_with_spin_orbit": "indirect", "least_direct_gap_with_spin_orbit_eV": 4.44}, "ground_state": {"method": "r²SCAN+rVV10", "program": "dft", "energy_above_hull_meV_per_atom": 19, "band_gap_eV": 4.17, "band_gap_with_spin_orbit_eV": 3.91, "magnetic_order": "none"}, "notes_on_the_results": {"on_the_method": {"known_error": "In our tests on ten ionic halides to which it gave 4 to 6 eV, HSE06 was 1.1 to 2.6 eV narrower than the measured band gap."}}, "run_times": {"this_property": ["HSE06 single point with band energies, 3 runs (7 atoms): from 4 s (45 k-points, bands at 1 k-point) to 8 s (45 k-points, bands at 5 k-points) on 16 vCPUs, summing to 17 s.", "HSE06+SOC single point with band energies (7 atoms, 36 k-points, bands at 1 k-point): 34 s on 16 vCPUs (Intel Xeon).", "Together these used 14 vCPU-minutes."]}}